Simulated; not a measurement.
{"formula": "VNi12Sn3", "space_group": "P4/mmm", "property": "Mössbauer parameters", "of": {"nucleus": "119Sn"}, "method": {"name": "r²SCAN", "program": "dft", "known_error": "In our tests its isomer shifts missed 27 measured ones by 0.12 mm/s on average, and its splittings were typically a quarter off, and too large for tin(II)."}, "notes": ["The parameters are for atoms at rest. Velocities are for the γ ray of 23.87 keV. The splitting has the sign of eQVzz, for the excited level's tabulated quadrupole moment Q of −132 mb (Stone, IAEA, INDC(NDS)-0833, 2021). A site's number counts its element's sites in the structure's order.", "The isomer shift is against CaSnO₃ or SnO₂, from the density at the nucleus by a straight line that is fitted to the measured shifts of 27 sites. How well it ranks similar crystals hasn't been tested.", "Spin–orbit coupling is left out, which can move the gradients at and beside Sn. In our tests it moved some heavy elements' by next to nothing, and Bi's in Bi₂Se₃ by over half."], "structure": {"cell": {"a": 3.655, "c": 14.507}, "sites": [["V", "1a", 0, 0, 0], ["Ni", "1c", 0.5, 0.5, 0], ["Ni", "1d", 0.5, 0.5, 0.5], ["Ni", "2h", 0.5, 0.5, 0.2424], ["Ni", "4i", 0, 0.5, 0.1127], ["Ni", "4i", 0, 0.5, 0.3716], ["Sn", "1b", 0, 0, 0.5], ["Sn", "2g", 0, 0, 0.2448]], "relaxed_in": "r²SCAN", "starting_structure": "a calculated one from the Alexandria database"}, "values": {"sites": {"Sn1": {"isomer_shift_mm_per_s": 1.39, "quadrupole_splitting_mm_per_s": 0.0, "Vzz_1e21_V_per_m2": -0.011, "asymmetry": 0, "Vzz_axis": "along c"}, "Sn2": {"isomer_shift_mm_per_s": 1.37, "quadrupole_splitting_mm_per_s": -0.12, "Vzz_1e21_V_per_m2": 1.5, "asymmetry": 0, "Vzz_axis": "along c"}}, "mean_isomer_shift_mm_per_s": 1.38}, "ground_state": {"method": "r²SCAN", "program": "dft", "energy_above_hull_meV_per_atom": 5, "magnetic_order": "none"}, "notes_on_the_results": {"notes": ["By Löwdin's projections, Sn1's valence shell holds 1.46 s and 3.04 p electrons, of which the p orbital along the axis of Vzz holds 1.02 electrons, and the two across it 1.01 each on average; Sn2's valence shell holds 1.46 s and 3.10 p electrons, of which the p orbital along the axis of Vzz holds 1.04 electrons, and the two across it 1.03 each on average. These counts move charge from anions to cations, so they compare only between sites with like neighbours, and to about 0.03 electron. In our tests an imbalance of under 0.2 electron followed the gradient poorly. In a few test crystals an s electron was worth about +3.6 mm/s of shift, and a p electron −0.4."]}, "run_times": {"this_property": ["r²SCAN single point with electric field gradients (16 atoms, 972 k-points): 35 s on 16 vCPUs (Intel Xeon).", "r²SCAN single point with electric field gradients (16 atoms, 484 k-points): 2.0 min on 4 vCPUs (Intel Xeon).", "r²SCAN single point (16 atoms, 1,176 k-points): 29 s on 16 vCPUs (AMD EPYC).", "Together these used 25 vCPU-minutes."]}}